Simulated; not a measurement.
{"formula": "Ag3BiSb2S6", "space_group": "P-1", "property": "effective masses", "method": {"name": "r²SCAN without spin–orbit coupling or phonons, as the bare bands' conductivity masses, averaged over each edge's carriers at 300 K", "program": "The DFT code and BoltzTraP2 26.3.1", "known_error": "Without spin–orbit coupling, masses in compounds of Tl, Pb, Bi, Po or At can be far off, and in our tests on two lead chalcogenides were about four times the measured ones or more."}, "notes": ["A carrier's mass is the harmonic mean over directions.", "The distance to the next band is the least at one k-point, among the states within 0.1 eV of the edge.", "Spin–orbit coupling on its heavy atoms can change the masses markedly.", "Coordinates of k are in the reciprocal axes of the conventional cell.", "The remaining notes are on the crystal's structure and ground state.", "r²SCAN puts Cu's and Ag's filled d levels too high, so such a compound's gap is typically 0.6 to 1.1 eV too narrow, and can close.", "With spin–orbit coupling a gap in r²SCAN is usually too narrow, so it needn't be nearer the real one than the gap without."], "caution": "The crystal's structure or ground state is in some doubt; see the notes after the results.", "structure": {"cell": {"a": 7.84, "b": 8.352, "c": 8.956, "alpha": 100.04, "beta": 104.15, "gamma": 90.11}, "sites": [["Ag", "2i", 0.0068, 0.243, 0.4992], ["Ag", "2i", 0.0989, 0.9199, 0.1414], ["Ag", "2i", 0.2901, 0.582, 0.8476], ["Bi", "2i", 0.4953, 0.7475, 0.4949], ["Sb", "2i", 0.172, 0.4187, 0.1722], ["Sb", "2i", 0.3615, 0.0849, 0.8332], ["S", "2i", 0.0229, 0.8008, 0.7991], ["S", "2i", 0.1446, 0.2966, 0.7965], ["S", "2i", 0.2401, 0.5213, 0.462], ["S", "2i", 0.2703, 0.9798, 0.5409], ["S", "2i", 0.3727, 0.7548, 0.1693], ["S", "2i", 0.4434, 0.2666, 0.1851]], "relaxed_in": "r²SCAN", "starting_structure": "a calculated one from the Open Quantum Materials Database"}, "values": {"electron_mass_mₑ": 0.65, "electron_masses_by_direction_mₑ": {"at 9° from the normal to the ab plane": 0.33, "at 21° from [110]": 1.0, "at 17° from [1−10]": 1.7}, "electron_density_of_states_mass_mₑ": 1.3, "effective_density_of_conduction_states_at_300_K_per_cm3": 3.7e+19, "conduction_bottom_at": "near k = (0.15, −0.14, 0.48)", "distance_to_the_next_conduction_band_eV": 0.08, "hole_mass_mₑ": 0.67, "hole_masses_by_direction_mₑ": {"at 14° from [101]": 0.46, "at 21° from b": 0.68, "at 15° from [1−1−1]": 1.2}, "hole_density_of_states_mass_mₑ": 0.66, "effective_density_of_valence_states_at_300_K_per_cm3": 1.4e+19, "valence_top_at": "zone-boundary point k = (0, 0, 0.5)", "distance_to_the_next_valence_band_eV": 0.34}, "ground_state": {"method": "r²SCAN", "program": "dft", "energy_above_hull_meV_per_atom": 7, "magnetic_order": "none"}, "notes_on_the_results": {"notes": ["The remaining notes are on the crystal's structure and ground state.", "The ground state's band edges weren't searched for again with spin–orbit coupling, so its gap with that may be too wide."]}, "run_times": {"this_property": ["r²SCAN single point with band energies, 6 runs (24 atoms, 18 k-points): from 21 s (bands at 50 k-points) to 66 s (bands at 320 k-points) on 16 vCPUs (AMD EPYC), summing to 5.0 min.", "r²SCAN single point with band energies (24 atoms, 18 k-points, bands at 1 k-point): 24 s on 4 vCPUs (AMD EPYC).", "BoltzTraP2, band interpolation and Boltzmann transport (24 atoms, 7 bands, 731 irreducible k-points): 26 s on 4 vCPUs (Intel Xeon).", "Together these used 83 vCPU-minutes."]}}